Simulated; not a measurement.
{"formula": "Ca2Ir2Cu", "space_group": "Immm", "property": "Bader charges", "method": {"name": "r²SCAN, with Bader's analysis of the density", "program": "our DFT code", "known_error": "In our tests on over 100 crystals, our DFT code's and VASP's mean charges of an element differed by 0.01 e in the median, and by about 0.3 e at most, in perchlorates, where our DFT code's match a calculation with all the electrons."}, "notes": ["A Bader charge is not an oxidation state: in a salt it's usually smaller, and in an alloy it also counts how the atoms share the space.", "Our own script averages the atoms' charges, and gives any maximum of the density on a bond between two like atoms of a non-metal or metalloid to those atoms.", "Electrons between the atoms, as in an electride, count as an atom's unless the density has a maximum there.", "The values leave out spin–orbit coupling."], "structure": {"cell": {"a": 4.446, "b": 5.031, "c": 8.973}, "sites": [["Ca", "4i", 0, 0, 0.3075], ["Ir", "4g", 0, 0.2561, 0], ["Cu", "2b", 0, 0.5, 0.5]], "relaxed_in": "r²SCAN", "starting_structure": "a calculated one from the Alexandria database"}, "values": {"mean_charges_e": {"Ca": 1.36, "Ir": -1.26, "Cu": -0.21}, "mean_basin_volumes_Å3": {"Ca": 13.7, "Ir": 27.5, "Cu": 18.0}}, "ground_state": {"method": "r²SCAN", "program": "our DFT code", "energy_above_hull_meV_per_atom": 1, "magnetic_order": "none"}, "run_times": {"this_property": ["Our DFT code, r²SCAN single point with Bader charges (5 atoms, 864 k-points): 21 s on 4 vCPUs (AMD EPYC)."]}}